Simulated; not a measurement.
{"formula": "Ba2AlGeP", "space_group": "P2_1/m", "property": "band gap under pressure", "method": {"name": "r²SCAN+rVV10, from cells of slightly less and more volume with the shape and atoms relaxed, at 0 K", "program": "dft", "known_error": "In our tests of r²SCAN on nine mostly stiff crystals without moments, the gap's dE/d ln V was on average 1.0 eV from the measured one and its dE/dP 7 meV per GPa, though a soft crystal's error per GPa can be many times that."}, "caution": "Some of these results are doubtful; see the notes after them.", "structure": {"cell": {"a": 7.861, "b": 4.367, "c": 9.883, "beta": 107.35}, "sites": [["Ba", "2e", 0.1892, 0.25, 0.4061], ["Ba", "2e", 0.2298, 0.25, 0.9568], ["Al", "2e", 0.5168, 0.25, 0.7373], ["Ge", "2e", 0.6591, 0.25, 0.2999], ["P", "2e", 0.8207, 0.25, 0.8242]], "relaxed_in": "r²SCAN+rVV10", "starting_structure": "a calculated one from the Alexandria database"}, "values": {"gap_slope_with_pressure_meV_per_GPa": 7.4, "gap_slope_with_log_volume_eV": -0.24, "least_direct_gap_slope_with_log_volume_eV": 1.63, "hydrostatic_bulk_modulus_GPa": 31.7}, "ground_state": {"method": "r²SCAN+rVV10", "program": "dft", "energy_above_hull_meV_per_atom": 50, "band_gap_eV": 0.34, "magnetic_order": "none"}, "notes_on_the_results": {"notes": ["With 1% less and more volume (steps of 0.01 in ln V), and the shape and atoms relaxed, the pressure changes by +0.32 and −0.31 GPa, which is a bulk modulus of 31.7 GPa. Each 1% of volume changes a by 0.47%, b by 0.22% and c by 0.32%, and the angles too.", "The r²SCAN+rVV10 gap changes by +3 meV when squeezed and by −2 meV when stretched, so dE/d ln V is −0.24 eV and dE/dP is 7.4 meV per GPa.", "The least direct gap changes by −17 meV when squeezed and by +16 meV when stretched, so its dE/d ln V is 1.63 eV and its dE/dP is −51.3 meV per GPa.", "A slope of under 1 eV in the volume is within the method's error, so even its sign is unsure.", "The remaining notes are on the crystal's structure and ground state.", "In r²SCAN+rVV10, a gap as narrow as this crystal's is often half the real one, or less."]}, "run_times": {"this_property": ["r²SCAN+rVV10 relaxation in a fixed cell, 9 runs (10 atoms, 120 k-points): from 8 s (1 step) to 22 s (5 steps) on 16 vCPUs (AMD EPYC), summing to 2.1 min.", "r²SCAN+rVV10 single point with band energies, 3 runs (10 atoms, 72 k-points, bands at 59 k-points): 9 to 11 s each on 16 vCPUs (AMD EPYC), summing to 29 s.", "Together these used 41 vCPU-minutes."]}}